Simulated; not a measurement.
{"formula": "TiRh6Ga", "space_group": "P4/mmm", "property": "Bader charges", "method": {"name": "r²SCAN, with Bader's analysis of the density", "program": "our DFT code", "known_error": "In our tests on over 100 crystals, our DFT code's and VASP's mean charges of an element differed by 0.01 e in the median, and by about 0.3 e at most, in perchlorates, where our DFT code's match a calculation with all the electrons."}, "notes": ["A Bader charge is not an oxidation state: in a salt it's usually smaller, and in an alloy it also counts how the atoms share the space.", "Our own script averages the atoms' charges, and gives any maximum of the density on a bond between two like atoms of a non-metal or metalloid to those atoms.", "Electrons between the atoms, as in an electride, count as an atom's unless the density has a maximum there."], "structure": {"cell": {"a": 5.396, "c": 3.808}, "sites": [["Ti", "1a", 0, 0, 0], ["Rh", "2f", 0, 0.5, 0], ["Rh", "4k", 0.2512, 0.2512, 0.5], ["Ga", "1c", 0.5, 0.5, 0]], "relaxed_in": "r²SCAN", "starting_structure": "a calculated one from the Alexandria database"}, "values": {"mean_charges_e": {"Ti": 1.57, "Rh": -0.38, "Ga": 0.68}, "mean_basin_volumes_Å3": {"Ti": 8.8, "Rh": 15.2, "Ga": 10.8}}, "ground_state": {"method": "r²SCAN", "program": "our DFT code", "energy_above_hull_meV_per_atom": 21, "magnetic_order": "none"}, "run_times": {"this_property": ["Our DFT code, r²SCAN single point with Bader charges (8 atoms, 784 k-points): 22 s on 4 vCPUs (AMD EPYC)."]}}